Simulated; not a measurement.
{"formula": "Ba2AgSn", "space_group": "P2_1/m", "property": "orbital make-up of the electronic states", "method": {"name": "r²SCAN, with Löwdin's projections of the states", "program": "our DFT code", "known_error": "In our tests on 61 crystals, our DFT code and VASP agreed within 0.05 eV on a centre and 1 point on a share nine times in ten, but another choice of orbitals often changes a share by 10 to 60% of itself, and typically moves a centre by 0.1 eV, or by 0.3 for an early metal's d and 0.7 for a metal's p."}, "notes": ["Our DFT code projects the states on free atoms' orbitals, made orthogonal by Löwdin's method, and our own script averages over energy, so counts and shares are approximate.", "A shell's centre is the mean energy of the middle 80% of its filled states, over all its element's atoms, and its marks are the means around their 10% and 90% points. Its count includes its share of the bonds, so a formally empty shell has one too.", "Energies are from the Fermi level, and states are counted down to −12 eV, or −17 for Ba 5p, Sn 5s and Sn 5p. A shell may have gaps between its marks, so its centre is a mean and needn't be a level. Weight in a distant band can pull a mark far out, and the centre too.", "Densities of states are of both spins, and are converged to about 5%, except beside narrow peaks and in dips. Those at the Fermi level are averaged over about 0.1 eV, so beside a steep edge they take in its tail.", "The rest of the states lies in shells that aren't named, such as most elements' outer s, or in no orbital, as between the atoms. Most metals' empty p shells aren't projected on, so their neighbours' counts and shares take in part of that weight.", "The empty d shell of Ba is projected on for the shares, and not for the counts.", "The d shell of Ba is wide enough to take in part of the neighbours' states, so its weight at the Fermi level can be too high.", "These states are calculated without spin–orbit coupling, which would split Ba 5p and Sn 5p."], "structure": {"cell": {"a": 6.791, "b": 5.04, "c": 9.679, "beta": 110.58}, "sites": [["Ba", "2e", 0.2063, 0.25, 0.4264], ["Ba", "2e", 0.7118, 0.25, 0.9345], ["Ag", "2e", 0.1787, 0.25, 0.7763], ["Sn", "2e", 0.6404, 0.25, 0.2835]], "relaxed_in": "r²SCAN", "starting_structure": "a calculated one from the Alexandria database"}, "values": {"filled_shells": {"Ba 5p": {"electrons_per_atom": 6.0, "centre_eV": -14.24, "lower_mark_eV": -14.4, "upper_mark_eV": -14.1}, "Ag 4d": {"electrons_per_atom": 9.9, "centre_eV": -4.74, "lower_mark_eV": -4.9, "upper_mark_eV": -4.5}, "Sn 5s": {"electrons_per_atom": 1.7, "centre_eV": -6.88, "lower_mark_eV": -7.3, "upper_mark_eV": -4.0}, "Sn 5p": {"electrons_per_atom": 4.1, "centre_eV": -1.29, "lower_mark_eV": -3.6, "upper_mark_eV": -0.4}}, "states_at_the_fermi_level_per_eV_per_atom": 0.66, "mean_states_per_eV_per_atom_in_ranges_from_the_fermi_level": {"−1.5 to 0 eV": 0.73, "−0.3 to 0 eV": 0.72, "0 to 0.3 eV": 0.72, "0 to 1.5 eV": 0.88}, "shares_at_the_fermi_level_percent": {"Ba 5d": 50, "Sn 5p": 26, "Ag 4d": 1, "Sn 5s": 1, "the rest": 21}, "states_at_the_fermi_level_per_eV_per_atom_of_its_element": {"Ba 5d": 0.66, "Ag 4d": 0.039, "Sn 5s": 0.034, "Sn 5p": 0.68}}, "ground_state": {"method": "r²SCAN", "program": "our DFT code", "energy_above_hull_meV_per_atom": 79, "magnetic_order": "none"}, "notes_on_the_results": {"notes": ["Within 1.5 eV of the Fermi level the density of states, per eV and atom and averaged over about 0.1 eV, is highest (1.42) at +1.15 eV. Within 1.5 eV of the Fermi level it is lowest (0.21) at +0.45 eV."]}, "run_times": {"this_property": ["Our DFT code, r²SCAN single point with density of states, 2 runs (8 atoms, 168 k-points, 1,144-point k-mesh for the density of states): 54 to 82 s each on 16 vCPUs (Intel Xeon).", "Of these, the runs added for the analysis of the shells (methods run: r²SCAN) used 14 vCPU-minutes.", "Of these, the runs added for the analysis of the Fermi level (methods run: r²SCAN) used 22 vCPU-minutes.", "A calculation may also rest on runs that weren't added for it."]}}